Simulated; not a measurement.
{"fragment": "CH3CH(CH3)OH", "formula": "C3H8O", "covered_by": "(EtCp)*, 3 in the cell, or 1.9 a nm²", "abbreviations": {"EtCp": "ethylcyclopentadienyl, C7H9"}, "face": "Ru(0001)", "about": "Part of a network of reactions for the thermal atomic layer deposition of Ru on itself. The slab was cut from the crystal at rev-vdW-DF2's lattice (a = 2.711, c = 4.276 Å), and is 6.4 Å thick, with its lowest 50% of atoms held. In rev-vdW-DF2's tests of this slab with Cl, CO and an adatom, a finer k-mesh than the energies' moved an energy of adsorption by up to 0.01 eV (0.5%), a wider cell (where the site was the same) by 0.01 eV (0.6%), and more held layers by 0.07 eV (3.3%), where the percentages are of those energies' mean size.", "method": "Plane-wave PAW DFT in our DFT code. rev-vdW-DF2 made the structures and vibrations, from starts that learned potentials proposed, and r²SCAN+rVV10, optB88-vdW and RPBE are single points on those structures. optB88-vdW is close kin to rev-vdW-DF2, so their agreement shows little. RPBE has no dispersion, so it binds large fragments too weakly, to the slab and to each other. A star marks what is adsorbed. Energies are electronic, with no zero-point energy unless they say so. PET-MAD ran with D3 dispersion. The slab is Ru100, with its lowest 50 atoms held, in a cell of 1.59 nm² by 25 Å, with a dipole correction. Its k-mesh is 2×2 shifted for structures and 3×3 shifted for energies, which are extrapolated from a Gaussian smearing of 0.2 eV. Each energy had a search for lower electronic states. rev-vdW-DF2's also tested for a magnet, and the other methods have spin only where it found one. In a bond or a structure the slab's atoms are marked (s) and the layer's (l), and z is from the slab's highest atom under the layer alone. Atoms count as bonded within 1.22 times the sum of their covalent radii plus 0.1 Å, and hollows of different stacking aren't told apart. Wavenumbers are with the slab held still, so by the reduced mass the stretch of a bond to one of its atoms is too low, by up to about half where that atom is much the lighter. The layer is held still too, so the stretch of a heavy atom's bond to one of its light atoms can be several times too low. The layer's copies are spectators, and whatever the equation names is added to them. Every structure has that same count, which stay whole on the slab but are arranged anew, and its energy is taken against the layer alone, as its own search arranged it, which needn't be the lowest way. What is added can squeeze the spectators into the rest of a small cell, which can cost more than on a wide face at this coverage. Only a metal atom that is added, bare or in a complex, may bond to spectators, and not if one of its ligands is their like. Any other bond to one counts as another species, and so as another step. Whether such a layer would form, or last at a process's temperature, isn't tested here.", "the_layer_alone_in_rev-vdW-DF2": {"copies_by_their_bonds": {"C to 1 Ru (×4); C to 2 Ru": 2, "C to 1 Ru (×5)": 1}}, "known_errors": ["Against 9 binding energies of H, O and small molecules on Ru, Rh and Ir, derived from measurements, the mean absolute error was 0.33 eV (29% of the mean size) in rev-vdW-DF2, 0.49 (43%) in r²SCAN+rVV10, 0.33 (29%) in optB88-vdW and 0.29 (25%) in RPBE. In rev-vdW-DF2, all of them were too strong. RPBE's error is mostly that of NH₃ and two alkanes, which it binds too weakly or not at all. In rev-vdW-DF2, 7 differences between them of over 0.2 eV (0.61 on average) were 25% off, and 100% had the right sign. So rev-vdW-DF2 missed our pass mark (0.2 eV and 25%, with differences under 50% off and 85% right in sign). Trends between faces are barely tested. No measured case had a halogen, a precursor or a large ligand, or was on Mo or a compound.", "That check is of clean faces. Among spectators only two values were checked, water's binding among O on Ru and CO's barrier to burning among O on Rh (with 0.44 of a layer, against the measured 0.5), and the mean absolute error was 0.18 eV (20% of the mean size) in rev-vdW-DF2, 0.33 (37%) in r²SCAN+rVV10, 0.18 (21%) in optB88-vdW and 0.27 (30%) in RPBE. These are too few for a pass.", "A lower arrangement may exist. A fragment that is no step's reactant has seldom had such a start.", "Of 161 random states and tops on covered faces, a search twice as long from another seed found one lower by over 0.1 eV for 29 (18%), by 1.12 eV at most, and only a higher one for 25. It found one for 1 of the 2 that had none.", "In 14 random cases with no spin in the narrower cells, VASP's r²SCAN+rVV10 gave the saddles' heights over their two ends within 0.008 eV of this program's on average (1.0% of their mean size), and 0.04 eV at worst."], "search": "The learned potential PET-MAD relaxed 73 starts, and then 48 changes to the lowest. Another learned potential relaxed the lowest again. DFT relaxed 4 of the proposed structures.", "reaction": "CH3CH(CH3)OH(g) → CH3CH(CH3)OH*", "its_energy_eV": {"covered": {"rev-vdW-DF2": -0.78, "r²SCAN+rVV10": -0.92, "optB88-vdW": -0.93, "RPBE": 0.3, "range": "1.23 eV, 168% of their mean size (0.15 eV without RPBE)", "signs": "differ, but only by RPBE's"}, "clean": {"rev-vdW-DF2": -0.91, "r²SCAN+rVV10": -1.1, "optB88-vdW": -0.97, "RPBE": -0.02}}, "rise_from_the_clean_face_eV": {"rev-vdW-DF2": 0.13, "r²SCAN+rVV10": 0.18, "optB88-vdW": 0.04, "RPBE": 0.32, "range": "0.28 eV, 167% of their mean size (0.14 eV without RPBE)", "signs": "agree"}, "in_rev-vdW-DF2": {"bonded": "O to 1 Ru", "bonded_on_the_clean_face": "O to 1 Ru", "bonds_to_the_slab_Å": {"O11–Ru(s)": [2.37]}, "own_bonds_Å": {"C1–C5": 1.52, "C5–C7": 1.51, "C5–O11": 1.46}, "bader_charge_e": -0.05, "bader_charges_e": {"C1": 0.02, "C5": 0.44, "C7": 0.02, "O11": -1.05}, "work_function_eV": {"the_layer_alone": 3.76, "with_it": 3.5}, "wavenumbers_cm-1": "49 57 69 107 112 170 233 269 362 410 484 547 788 895 905 923 1063 1088 1146 1215 1301 1332 1351 1361 1420 1426 1436 1445 2763 2887 2924 2970 2992 3003 3008 3244", "to_the_nearest_spectators_Å": ["O11–H(l) 2.68", "H12–H(l) 2.70", "H4–H(l) 2.73"], "structure_Å": "C1 0.00 0.00 4.15; H2 0.47 0.73 4.82; H3 -0.69 -0.62 4.74; H4 0.78 -0.66 3.75; C5 -0.75 0.70 3.03; H6 -1.18 -0.07 2.34; C7 -1.85 1.62 3.49; H8 -2.33 2.10 2.62; H9 -2.62 1.06 4.04; H10 -1.45 2.41 4.15; O11 0.19 1.50 2.25; H12 0.96 0.92 2.01; Ru(s) -0.04 1.68 -0.09; H(l) 2.10 3.36 2.48; H(l) 3.53 1.40 2.68; H(l) 2.50 -2.39 2.53"}, "notes": ["Some of the clean face's values are from a cell of another width."], "run_times": ["a search for a fragment's layers with the learned potential PET-MAD (244 atoms): 4,527 s on 16 vCPUs (AMD EPYC).", "anneals by molecular dynamics, and relaxations with a learned potential, and not DFT (148 atoms): 138 s on one shared H100.", "relaxations with a learned potential, and not DFT, 2 runs (148 to 160 atoms): 2 to 3 s each on one shared H100.", "rev-vdW-DF2 relaxation of a slab in our DFT code, 8 runs (148 to 160 atoms): 473 to 936 s each on 16 vCPUs (AMD EPYC, Intel Xeon).", "rev-vdW-DF2 single point on a slab in our DFT code, with a search for lower electronic states, 4 runs (148 to 160 atoms): 71 to 1,195 s each on 16 vCPUs (AMD EPYC).", "a search for a fragment's poses with the learned potential PET-MAD (112 atoms): 652 s on 16 vCPUs (Intel Xeon).", "a search for a fragment's poses among spectators with the learned potential PET-MAD (160 atoms): 866 s on 16 vCPUs (AMD EPYC).", "r²SCAN+rVV10 single point on a slab in our DFT code, with a search for lower electronic states, 2 runs (148 to 160 atoms): 371 to 529 s each on 16 vCPUs (AMD EPYC).", "optB88-vdW single point on a slab in our DFT code, with a search for lower electronic states, 2 runs (148 to 160 atoms): 160 to 165 s each on 16 vCPUs (AMD EPYC).", "RPBE single point on a slab in our DFT code, with a search for lower electronic states, 2 runs (148 to 160 atoms): 97 to 148 s each on 16 vCPUs (AMD EPYC, Intel Xeon).", "rev-vdW-DF2 force constants of an adsorbate by finite differences in our DFT code, 2 runs (160 atoms): 1,102 to 5,301 s each on 16 vCPUs (AMD EPYC, Intel Xeon)."]}